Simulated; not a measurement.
{"material": "amorphous SiO₂/largely crystalline HfO₂ with an oxide layer of 50% Ga and 50% Mo", "family": "dipole layers between amorphous silica and largely crystalline hafnia", "design": {"dopant": "Ga", "codopant": "Mo", "share": 50}, "added_cations_1e14_per_cm2": {"Ga": 3.63, "Mo": 3.63}, "method": "Learned potentials made this structure. NEP89 quenched the two films, and PET-MAD relaxed them, and then, with every mass set to 25 u, melted the middle of the stack at 5000 K, held it at 3200 K for 4.5 ps, cooled it to 1400 K in 9 ps and then to 100 K, and relaxed it. r²SCAN at 500 eV (PAW, Γ point, dipole correction) then relaxed it for up to 12 steps, towards 0.12 eV/Å. Atoms tagged 0 stayed where the potentials put them, and those tagged 2 moved as one body. The undoped stacks' and crystalline oxides' values were calculated beforehand in the DFT code, with the same PAW files. A threshold shift is the vacuum step of a blank, which is the same stack with a layer of HfO₂, less this stack's.", "check_against_measurements": "This method missed its check: for six elements, differences between mean shifts were 0.32 V off, where 0.25 was allowed and predicting no change gives 0.44. That supports a large change's direction, and not its size. The other quantities are unchecked. No measured shift was compared for Ga. No measured shift was compared for Mo.", "limits": "There is no silicon channel, gate metal or fixed charge, and the layer was put at the interface by hand. The potentials have no explicit long-range electrostatics. PET-MAD's energies favour large dipoles more than r²SCAN's do, so it probably exaggerates differences between layers. The slab's free faces can set its gap. The melt's height is fixed by an assumed volume for each oxide, which the added thickness mostly repeats.", "note": "This is one small glass. Its step scatters from glass to glass by 0.6 to 1.2 V, depending on the layer, so only the mean of many is a prediction. A state's shares are as the DFT code divides it among the atoms, and another division would give other shares.", "zero_of_the_shifts": "The blank only adds HfO₂ to HfO₂, which should shift nothing, yet its vacuum step lies 0.26 ± 0.05 V from that of the stack with no layer, for an unknown cause. So the zero of these shifts is unsure by about that much, and those from the blank were mostly more negative than the measured ones.", "threshold_shift_of_all_cells_V": {"mean": -0.004, "standard_error": 0.075, "cells": 128, "mean_from_the_stack_with_no_layer": 0.261}, "r2SCAN": {"vacuum_step_hafnia_less_silica_eV": -1.577, "slab_gap_eV": 2.293, "highest_filled_state_shares": {"O": 0.93, "Si": 0.0, "Hf": 0.04, "Ga": 0.0, "Mo": 0.02}, "lowest_empty_state_shares": {"O": 0.38, "Si": 0.02, "Hf": 0.01, "Ga": 0.0, "Mo": 0.59}, "threshold_shift_V": -0.329, "largest_force_left_eV_per_angstrom": 0.054, "dopants": {"Ga": {"effective_coordination_number": 4.19, "oxygen_bond_angstrom": 1.864, "share_of_its_oxygens_on_Si": 0.13, "share_of_its_oxygens_on_Hf": 0.47}, "Mo": {"effective_coordination_number": 4.05, "oxygen_bond_angstrom": 1.786, "share_of_its_oxygens_on_Si": 0.24, "share_of_its_oxygens_on_Hf": 0.29}}, "Si_O_Si_bridges": 44, "oxygens_on_one_Si": 8, "O_O_bonds": 0}, "structure_from_the_learned_potentials": {"cell_angstrom": [10.5, 10.5, 30.0], "elements": "O O O O O Si O Si O O O O Si O Si O Si O Si O O O O Si O Si Si Si O Si O O O Si O Si Si O Si Si O O Si O O Si O Si O O O O O O O Si Si O O O O Si O O O O O O Si O O Si O Hf O O O O Hf Hf O O Hf O O Hf O O Hf O Hf O O O O O Hf O Hf O O O O O O O Hf O O O Hf Hf Hf O O Hf O Hf Hf O O O Hf Hf Hf O O O O O O Hf Hf Hf O O Hf O O O O O O Hf O Ga O O Ga O O Mo O O O O O Ga O Ga O O O O Mo Mo Mo O O O", "tags": "00010111010101100110000000010110111000000010110111001100010111111011110112222121121122112121222212112222122121122112121222111122211211121111121211111111111111111111111111", "positions_angstrom": [[1.98, 3.914, 8.081], [7.871, 2.614, 8.199], [5.545, 5.747, 6.703], [5.092, 8.063, 10.509], [4.013, 0.08, 6.123], [2.045, 1.398, 12.282], [3.417, 4.432, 10.559], [2.297, 5.472, 11.016], [9.98, 6.447, 5.321], [8.254, 3.464, 10.756], [4.756, 4.007, 8.471], [6.249, 0.348, 11.635], [0.583, 4.335, 8.811], [7.316, 9.342, 9.95], [3.63, 8.232, 11.158], [0.914, 9.46, 9.061], [7.845, 2.907, 6.584], [1.742, 2.827, 13.011], [2.065, 0.011, 9.665], [8.814, 4.104, 6.063], [8.344, 1.584, 5.749], [6.611, 7.559, 8.38], [1.002, 4.284, 5.667], [5.262, 9.753, 6.739], [1.362, 9.98, 6.547], [8.335, 0.04, 6.271], [10.143, 5.045, 6.162], [9.849, 0.161, 13.277], [5.351, 8.254, 6.116], [3.317, 3.833, 16.536], [0.934, 0.321, 12.866], [2.798, 0.661, 8.375], [7.98, 4.22, 13.173], [7.737, 10.477, 11.011], [2.545, 7.018, 15.078], [9.176, 7.733, 5.96], [5.084, 4.227, 6.901], [10.095, 8.07, 7.256], [2.203, 3.553, 6.493], [0.196, 9.522, 7.612], [6.27, 3.27, 6.333], [4.989, 9.603, 8.326], [5.166, 1.553, 11.806], [9.394, 0.018, 7.526], [8.571, 1.064, 10.15], [4.803, 3.849, 10.056], [2.123, 1.965, 6.188], [1.904, 4.284, 13.772], [8.822, 10.061, 12.147], [6.012, 4.597, 10.895], [6.756, 10.362, 6.61], [8.835, 9.25, 5.342], [2.681, 7.01, 10.708], [4.621, 8.826, 15.807], [10.26, 2.956, 8.983], [2.582, 0.539, 6.775], [6.294, 7.138, 6.833], [3.015, 9.591, 10.574], [7.734, 7.048, 6.152], [3.008, 4.292, 14.965], [8.248, 6.787, 15.041], [7.077, 3.785, 11.842], [4.701, 3.016, 16.429], [2.278, 5.352, 12.612], [1.721, 1.265, 10.67], [10.331, 5.324, 7.764], [4.872, 2.248, 10.363], [0.932, 5.077, 10.213], [8.771, 2.53, 9.53], [6.114, 2.66, 12.568], [3.7, 4.014, 6.085], [5.973, 8.696, 9.32], [7.268, 9.1, 15.866], [1.744, 7.314, 23.151], [5.242, 0.631, 24.679], [10.494, 0.944, 22.852], [5.241, 3.438, 24.617], [1.864, 7.522, 21.127], [8.745, 2.064, 23.146], [5.17, 1.003, 19.471], [5.153, 10.055, 20.893], [1.742, 0.631, 24.674], [3.399, 3.65, 20.584], [6.34, 2.79, 18.902], [5.246, 8.691, 24.625], [5.245, 7.315, 23.155], [5.768, 0.576, 17.494], [3.457, 10.234, 19.001], [3.495, 9.979, 24.25], [2.035, 2.924, 16.966], [10.496, 9.981, 24.248], [3.485, 2.208, 19.246], [3.494, 0.945, 22.859], [8.745, 5.878, 24.676], [5.24, 5.877, 24.678], [6.998, 8.723, 22.674], [1.828, 0.908, 19.535], [10.494, 6.197, 22.857], [8.948, 1.043, 18.996], [5.231, 7.486, 20.991], [1.743, 5.877, 24.672], [3.494, 6.198, 22.856], [1.74, 3.438, 24.611], [6.994, 6.199, 22.863], [3.288, 7.273, 18.977], [3.488, 3.467, 22.661], [10.492, 4.727, 24.241], [7.474, 1.724, 15.065], [10.494, 8.718, 22.67], [5.886, 8.304, 18.643], [10.36, 3.645, 20.454], [3.49, 4.728, 24.243], [5.243, 2.063, 23.15], [8.779, 2.283, 20.758], [1.091, 5.456, 17.132], [6.995, 9.981, 24.255], [5.282, 2.396, 21.088], [1.743, 2.063, 23.143], [6.749, 8.808, 20.511], [1.747, 8.689, 24.62], [8.743, 3.439, 24.615], [10.489, 3.469, 22.658], [5.058, 6.262, 18.641], [6.51, 2.396, 16.892], [0.262, 8.638, 20.598], [8.763, 4.914, 20.843], [6.992, 3.472, 22.664], [6.994, 0.948, 22.865], [8.746, 8.69, 24.628], [1.655, 2.31, 21.054], [8.581, 7.588, 17.639], [6.992, 4.728, 24.247], [6.84, 3.947, 20.48], [3.514, 8.743, 20.503], [8.693, 7.842, 20.743], [8.749, 0.632, 24.676], [8.914, 6.279, 19.145], [1.742, 4.724, 20.017], [4.931, 4.882, 20.276], [6.98, 5.604, 19.149], [1.893, 9.995, 20.958], [3.503, 8.721, 22.669], [0.286, 2.261, 18.861], [8.745, 7.317, 23.156], [3.663, 5.002, 17.696], [0.387, 3.625, 17.353], [9.356, 10.134, 17.304], [7.272, 4.116, 15.732], [0.852, 6.288, 15.527], [0.533, 4.924, 14.371], [3.772, 8.376, 12.778], [6.79, 5.885, 15.294], [9.774, 4.524, 18.615], [0.297, 7.165, 19.201], [0.0, 10.279, 19.478], [7.323, 0.05, 19.675], [0.072, 7.867, 15.891], [5.902, 9.282, 17.06], [5.791, 6.066, 13.931], [1.828, 6.122, 18.724], [2.262, 9.747, 14.838], [8.389, 2.133, 17.555], [9.428, 1.803, 13.387], [5.843, 6.411, 16.732], [8.578, 2.96, 14.512], [3.352, 8.507, 14.603], [9.034, 8.798, 16.251], [9.554, 9.878, 14.623], [3.706, 1.167, 12.472], [9.789, 3.208, 15.753]]}, "structure_after_r2SCAN": {"cell_angstrom": [10.5, 10.5, 30.0], "elements": "O O O O O Si O Si O O O O Si O Si O Si O Si O O O O Si O Si Si Si O Si O O O Si O Si Si O Si Si O O Si O O Si O Si O O O O O O O Si Si O O O O Si O O O O O O Si O O Si O Hf O O O O Hf Hf O O Hf O O Hf O O Hf O Hf O O O O O Hf O Hf O O O O O O O Hf O O O Hf Hf Hf O O Hf O Hf Hf O O O Hf Hf Hf O O O O O O Hf Hf Hf O O Hf O O O O O O Hf O Ga O O Ga O O Mo O O O O O Ga O Ga O O O O Mo Mo Mo O O O", "tags": "00010111010101100110000000010110111000000010110111001100010111111011110112222121121122112121222212112222122121122112121222111122211211121111121211111111111111111111111111", "positions_angstrom": [[1.98, 3.914, 8.081], [7.871, 2.614, 8.199], [5.545, 5.747, 6.703], [5.135, 8.084, 10.536], [4.013, 0.08, 6.123], [2.011, 1.341, 12.245], [3.339, 4.298, 10.584], [2.285, 5.428, 10.993], [9.98, 6.447, 5.321], [8.213, 3.518, 10.713], [4.756, 4.007, 8.471], [6.243, 0.31, 11.618], [0.583, 4.335, 8.811], [7.33, 9.383, 9.868], [3.637, 8.187, 11.115], [0.914, 9.46, 9.061], [7.845, 2.907, 6.584], [1.682, 2.781, 12.902], [2.071, -0.017, 9.648], [8.814, 4.104, 6.063], [8.344, 1.584, 5.749], [6.611, 7.559, 8.38], [1.002, 4.284, 5.667], [5.262, 9.753, 6.739], [1.362, 9.98, 6.547], [8.335, 0.04, 6.271], [10.143, 5.045, 6.162], [9.797, 0.094, 13.218], [5.351, 8.254, 6.116], [3.105, 3.606, 16.41], [0.889, 0.276, 12.833], [2.798, 0.661, 8.375], [7.879, 4.209, 13.135], [7.734, 10.466, 10.978], [2.288, 6.899, 14.969], [9.176, 7.733, 5.96], [5.084, 4.227, 6.901], [10.095, 8.07, 7.256], [2.203, 3.553, 6.493], [0.196, 9.522, 7.612], [6.27, 3.27, 6.333], [4.989, 9.603, 8.326], [5.141, 1.499, 11.766], [9.394, 0.018, 7.526], [8.564, 1.106, 10.187], [4.745, 3.793, 10.042], [2.123, 1.965, 6.188], [1.779, 4.219, 13.676], [8.822, 9.961, 12.064], [5.929, 4.587, 10.866], [6.756, 10.362, 6.61], [8.835, 9.25, 5.342], [2.768, 6.924, 10.622], [4.404, 8.626, 15.706], [10.26, 2.956, 8.983], [2.582, 0.539, 6.775], [6.294, 7.138, 6.833], [3.017, 9.544, 10.537], [7.734, 7.048, 6.152], [2.843, 4.213, 14.895], [7.883, 6.666, 14.822], [7.013, 3.788, 11.783], [4.441, 2.728, 16.235], [2.184, 5.348, 12.583], [1.703, 1.221, 10.642], [10.331, 5.324, 7.764], [4.861, 2.189, 10.318], [0.903, 5.091, 10.202], [8.766, 2.552, 9.529], [6.082, 2.629, 12.505], [3.7, 4.014, 6.085], [5.98, 8.704, 9.309], [7.038, 9.005, 15.668], [1.437, 7.116, 22.959], [4.934, 0.433, 24.487], [10.186, 0.746, 22.66], [4.933, 3.24, 24.425], [1.556, 7.327, 20.924], [8.437, 1.866, 22.954], [4.876, 0.809, 19.273], [4.857, 9.868, 20.702], [1.434, 0.433, 24.482], [3.119, 3.458, 20.387], [6.065, 2.606, 18.708], [4.938, 8.493, 24.433], [4.937, 7.117, 22.964], [5.518, 0.373, 17.323], [3.169, 10.036, 18.812], [3.187, 9.781, 24.058], [1.787, 2.73, 16.784], [10.188, 9.783, 24.056], [3.195, 2.015, 19.056], [3.186, 0.747, 22.667], [8.437, 5.68, 24.484], [4.932, 5.679, 24.487], [6.69, 8.525, 22.482], [1.54, 0.719, 19.35], [10.186, 5.999, 22.665], [8.661, 0.852, 18.843], [4.929, 7.302, 20.801], [1.435, 5.679, 24.48], [3.186, 6.0, 22.664], [1.433, 3.24, 24.42], [6.686, 6.001, 22.672], [3.004, 7.078, 18.794], [3.18, 3.269, 22.47], [10.184, 4.529, 24.049], [7.281, 1.591, 14.881], [10.186, 8.52, 22.479], [5.63, 8.104, 18.474], [10.06, 3.464, 20.281], [3.182, 4.53, 24.051], [4.935, 1.865, 22.958], [8.49, 2.094, 20.584], [0.908, 5.287, 17.02], [6.688, 9.783, 24.063], [4.98, 2.199, 20.891], [1.435, 1.865, 22.951], [6.457, 8.625, 20.339], [1.439, 8.491, 24.428], [8.435, 3.241, 24.423], [10.181, 3.271, 22.466], [4.778, 6.052, 18.472], [6.276, 2.19, 16.696], [-0.046, 8.463, 20.424], [8.469, 4.727, 20.664], [6.684, 3.274, 22.472], [6.686, 0.75, 22.673], [8.438, 8.492, 24.436], [1.366, 2.119, 20.867], [8.286, 7.384, 17.425], [6.684, 4.53, 24.056], [6.542, 3.749, 20.296], [3.221, 8.558, 20.312], [8.388, 7.65, 20.562], [8.441, 0.434, 24.484], [8.597, 6.096, 18.953], [1.444, 4.543, 19.863], [4.655, 4.697, 20.151], [6.686, 5.396, 18.963], [1.608, 9.803, 20.77], [3.195, 8.523, 22.477], [0.006, 2.088, 18.686], [8.437, 7.119, 22.964], [3.495, 4.706, 17.602], [0.171, 3.462, 17.225], [9.091, 9.909, 17.199], [7.028, 3.957, 15.629], [0.634, 6.11, 15.418], [0.358, 4.769, 14.231], [3.647, 8.312, 12.741], [6.49, 5.687, 15.112], [9.502, 4.364, 18.439], [-0.029, 7.012, 19.014], [-0.295, 10.118, 19.353], [7.041, -0.146, 19.513], [-0.228, 7.649, 15.692], [5.712, 9.09, 16.914], [5.477, 5.756, 13.749], [1.503, 5.99, 18.644], [2.043, 9.635, 14.814], [8.127, 1.904, 17.379], [9.322, 1.722, 13.286], [5.547, 6.243, 16.544], [8.401, 2.842, 14.392], [3.115, 8.383, 14.532], [8.779, 8.633, 16.076], [9.446, 9.807, 14.55], [3.679, 1.122, 12.44], [9.551, 3.109, 15.67]]}, "run_times": ["melt and quench of 2 cells with the learned potential PET-MAD, 64 runs (170 atoms): 2,516 to 6,238 s each on 4 vCPUs (AMD EPYC, Intel Xeon).", "r²SCAN relaxation, 128 runs (170 atoms): 104 to 777 s each on 16 vCPUs (AMD EPYC, Intel Xeon).", "HSE06 single point, 4 runs (170 atoms): 717 to 987 s each on 16 vCPUs (AMD EPYC, Intel Xeon)."]}